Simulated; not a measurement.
{"formula": "GaPaCl5", "space_group": "C2/c", "property": "electric field gradients and quadrupole couplings", "method": {"name": "r²SCAN+rVV10", "program": "dft", "known_error": "In our tests on 74 crystals, none a known magnet or with a U, 83 quadrupole couplings lay typically 10% from the measured ones, but small ones can be far off, and in four salts with nearly degenerate d orbitals Fe's Mössbauer splittings were mostly 1.6 to 3 times too large."}, "notes": ["The gradients are for atoms at rest. Vzz is the tensor's principal value of largest size. A coupling is the size of eQVzz/h, for the isotope's tabulated quadrupole moment Q (Stone, IAEA, INDC(NDS)-0833, 2021). A site's number counts its element's sites in the structure's order.", "Spin–orbit coupling is left out, which can move the gradients at and beside Pa. In our tests it moved some heavy elements' by next to nothing, and Bi's in Bi₂Se₃ by over half.", "The gradients are those of the magnetic state, whose order, uneven filling of the orbitals or slight distortion can give a site a gradient or an asymmetry that the structure's symmetry forbids. Where it makes a site's atoms differ, the largest is given. An NQR line leaves out the hyperfine field of that order, which would split it.", "The remaining notes are on the crystal's structure and ground state.", "Few compounds of Pa have been made, so a missing competing phase is likelier than usual.", "A partly filled 5f shell has several states in r²SCAN, and a calculation can end in one that is up to 0.1 eV per atom above the lowest, with another gap and another ranking of the magnetic orders.", "r²SCAN puts the filled 5f levels of protactinium too high and the empty ones too low, so the real gap may be much wider than r²SCAN's, as it was by 1.5 to 2 eV in our tests of three dioxides.", "With spin–orbit coupling a gap in r²SCAN+rVV10 is usually too narrow, so it needn't be nearer the real one than the gap without.", "r²SCAN+rVV10 can choose the wrong magnetic order, or give one to a crystal that really has none."], "caution": "Some of these results are doubtful; see the notes after them.", "structure": {"cell": {"a": 11.48, "b": 7.945, "c": 10.628, "beta": 114.47}, "sites": [["Ga", "4e", 0, 0.4912, 0.25], ["Pa", "4a", 0, 0, 0], ["Cl", "4e", 0, 0.0858, 0.25], ["Cl", "8f", 0.0906, 0.3025, 0.9974], ["Cl", "8f", 0.2281, 0.1213, 0.633]], "relaxed_in": "r²SCAN+rVV10", "starting_structure": "a calculated one from the Alexandria database"}, "values": {"sites": {"Ga": {"Vzz_1e21_V_per_m2": -1.65, "asymmetry": 0.14, "isotope": "69Ga", "quadrupole_coupling_size_MHz": 6.83, "highest_NQR_line_MHz": 3.43}, "Pa": {"Vzz_1e21_V_per_m2": null}, "Cl1": {"Vzz_1e21_V_per_m2": 6.87, "asymmetry": 0.64, "Vzz_axis": "along c", "isotope": "35Cl", "quadrupole_coupling_size_MHz": 13.6, "highest_NQR_line_MHz": 7.23}, "Cl2": {"Vzz_1e21_V_per_m2": -3.64, "asymmetry": 0.89, "Vzz_axis": "at 79° to its shortest bond (to Pa)", "isotope": "35Cl", "quadrupole_coupling_size_MHz": 7.19, "highest_NQR_line_MHz": 4.04}, "Cl3": {"Vzz_1e21_V_per_m2": 4.09, "asymmetry": 0.04, "Vzz_axis": "at 20° to its shortest bond (to Pa)", "isotope": "35Cl", "quadrupole_coupling_size_MHz": 8.08, "highest_NQR_line_MHz": 4.04}}}, "ground_state": {"method": "r²SCAN+rVV10", "program": "dft", "energy_above_hull_meV_per_atom": 126, "magnetic_order": "antiferromagnetic", "kind_of_order_is_decided_in_this_method": false}, "notes_on_the_results": {"notes": ["In 10²¹ V/m², Vzz comes out as +35.2 (asymmetry 0.29) at Pa. That isn't given as a value, since the f shell may be partly filled, and this calculation can't be relied on for which of its orbitals are filled.", "By Löwdin's projections, Cl1's p orbital along the axis of Vzz holds 1.68 electrons, and the two across it 1.82 each on average; Cl2's p orbital along the axis of Vzz holds 1.83 electrons, and the two across it 1.75 each on average; Cl3's p orbital along the axis of Vzz holds 1.70 electrons, and the two across it 1.82 each on average. These counts move charge from anions to cations, so they compare only between sites with like neighbours, and to about 0.03 electron. In our tests an imbalance of under 0.2 electron followed the gradient poorly.", "Where the asymmetry is near 1, Vzz's sign and axis say little.", "The remaining notes are on the crystal's structure and ground state.", "The crystal's relaxation moved far from the starting structure.", "The ground state's moments on protactinium are the spins alone, without the orbital moments that spin–orbit coupling brings. The real moments on protactinium, and their order, may be quite different, or they may vanish.", "The magnetic order is undecided, since the lowest states are too close to rank with confidence.", "The gap depends on the order: in r²SCAN+rVV10 and on the same k-points, another state, with a net moment of 1.0 μB per formula unit, has a gap that is 0.13 eV narrower."]}, "run_times": {"this_property": ["r²SCAN+rVV10 single point with electric field gradients (14 atoms, 98 k-points, spin-polarised): 2.1 min on 16 vCPUs (Intel Xeon).", "r²SCAN+rVV10 single point (14 atoms, 98 k-points, spin-polarised): 43 s on 16 vCPUs (AMD EPYC).", "Together these used 45 vCPU-minutes."]}}